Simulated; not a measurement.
{"formula": "La8NiIr3Au4", "space_group": "R-3m", "property": "Mössbauer parameters", "of": {"nucleus": "193Ir"}, "method": {"name": "r²SCAN", "program": "dft", "known_error": "These runs use's own PAW data, which differ from the ground state's."}, "notes": ["Spin–orbit coupling is left out, which can move the gradients at and beside Ir and Au. In our tests it moved some heavy elements' by next to nothing, and Bi's in Bi₂Se₃ by over half."], "values": {"sites": {"Ir": {"isomer_shift_mm_per_s": 3.7, "quadrupole_splitting_mm_per_s": -0.89, "Vzz_1e21_V_per_m2": -5.76, "asymmetry": 0.11, "Vzz_axis": "at 72° to its shortest bond (to La)"}}}, "structure": {"cell": {"a": 8.44, "c": 21.617}, "sites": [["La", "6c", 0, 0, 0.26], ["La", "18h", 0.1654, 0.8346, 0.5936], ["Ni", "3a", 0, 0, 0], ["Ir", "9e", 0.5, 0, 0], ["Au", "3b", 0, 0, 0.5], ["Au", "9d", 0.5, 0, 0.5]], "relaxed_in": "r²SCAN", "starting_structure": "a calculated one from the Alexandria database"}, "ground_state": {"method": "r²SCAN", "program": "dft", "energy_above_hull_meV_per_atom": 52, "magnetic_order": "none"}, "notes_on_the_results": {"notes": ["The parameters are for atoms at rest. Velocities are for the γ ray of 73 keV. The splitting has the sign of eQVzz, for the ground level's tabulated quadrupole moment Q of +751 mb (Stone, IAEA, INDC(NDS)-0833, 2021).", "By Löwdin's projections in the DFT code, Ir's d orbitals hold 8.17 electrons, and dxy + dx²−y² − (dxz + dyz)/2 − dz² is −0.04, with z along the axis of Vzz. These counts move charge from anions to cations, so they compare only between sites with like neighbours, and to about 0.03 electron. A positive imbalance makes Vzz more positive, but uneven p orbitals, which aren't counted, often outweigh it.", "The isomer shift is against Ir metal, from the density at the nucleus by a straight line that is fitted to the measured shifts of 7 sites. So few sites make the known error itself unsure, and five of them are complex ions, which we calculated in salts of our own choice."]}, "run_times": {"this_property": ["r²SCAN single point with electric field gradients (16 atoms, 432 k-points): 2.5 min on 4 vCPUs (Intel Xeon).", "r²SCAN single point with electric field gradients on a coarser k-mesh as a check (16 atoms, 6×6×6 k-mesh): 2.1 min on 4 vCPUs (Intel Xeon).", "r²SCAN single point (16 atoms, 8×8×8 k-mesh): 49 s on 16 vCPUs (Intel Xeon).", "Together these used 32 vCPU-minutes."]}}